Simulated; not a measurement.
{"material": "Pd(111) on CaWO₄(001) (scheelite structure)", "family": "metal films on oxides and halides", "design": {"metal": "Pd(111)", "substrate": "CaWO4(001)"}, "interface": "Pd(111) on CaWO₄(001) (scheelite structure)", "metal_structure": "fcc", "model": "A clean film on a clean face, at 0 K. It is strained to a common cell with at least six of its atoms to a layer, and never to a smaller one or a multiple of that, even where the two lattices match, so it usually meets the face at many different sites. The work of adhesion is the work to part them, or twice the metal's surface energy if that is less. The contact angle follows from it by the Young–Dupré equation.", "method": "r²SCAN+rVV10 with PAW at 450 eV, in the DFT code. The learned potential PET-MAD searched for the face's reconstruction and the film's placing, and DFT relaxed the lowest that it found, with the ceramic's lower half held and the film's outer layers rigid. There is no dipole correction. Each material's crystal and surface energy, and an insulator's band edges, were calculated once beforehand, and aren't among this design's timed runs.", "check_against_measurements": {"summary": "The work of adhesion was compared with published wetting, mostly read at second hand (Harding 1970, Ogino 1973, Li 1992, Gladkikh 2015, and others). Nearly all is of liquid drops, whose works were divided by 0.78, the median ratio of the liquids' measured tensions to the calculated surface energies. On 46 pairs, changes were 0.73 J/m² off, against 0.84 for predicting none, but changes of substrate alone were no better than predicting none, and Fe, Co and Ni on silica came out about 1 J/m² too low. So the least change is supported only for a change of metal. A single contact angle, fitted to all pairs, does better, at 0.60. Pairs that reacted in the laboratory were left out, though some are allowed here, such as Ti on MgO. The angle was not scored, and the height and the barrier are unchecked. Three pairs that were found later, on Y₂O₃ and BaTiO₃, were missed by 0.4 to 0.6 J/m², and leave those figures nearly as they are. Only 16 of the listed crystals were compared, so the rest are unchecked, as are films of Sb, Bi and compounds.", "properties": {"work of adhesion": {"bar": "missed, with an error in a change of 0.73 J/m² where at most 0.45 was allowed, and 73% of signs right where 80% were needed", "least_change_taken_as_resolved": "0.8 J/m²"}}, "failed": {"a work of adhesion's change between two substrates": "an error in a change of 0.68 J/m², against a bar of 0.45 and 0.60 for predicting no change"}}, "warnings": ["There is no Hubbard U, and no spin unless the metal is a magnet, so electrons that pass to the oxide's cations are poorly described."], "work_of_adhesion_J_per_m2": 0.7, "work_to_part_J_per_m2": 0.7, "work_to_part_before_sides_relax_J_per_m2": 0.74, "work_to_part_by_PET_MAD_J_per_m2": 0.4, "given_back_as_sides_relax_J_per_m2": {"film": 0.01, "ceramic": 0.04}, "contact_angle_degrees": 129, "metal_surface_energy_J_per_m2": 1.89, "ceramic_surface_energy_mean_of_both_faces_J_per_m2": 0.75, "first_layer_above_highest_ceramic_atom_angstrom": 2.27, "first_layer_to_nearest_ceramic_atom": {"Pd–O": {"least_angstrom": 2.27, "mean_angstrom": 2.73, "film_atoms": 17, "film_atoms_near_the_least": 8, "near_means_within_angstrom": 0.35}, "Pd–Ca": {"least_angstrom": 3.14, "mean_angstrom": 3.76, "film_atoms": 17, "film_atoms_near_the_least": 5, "near_means_within_angstrom": 0.35}, "Pd–W": {"least_angstrom": 3.5, "mean_angstrom": 3.92, "film_atoms": 17, "film_atoms_near_the_least": 9, "near_means_within_angstrom": 0.35}}, "in_the_top_angstrom_of_a_cell_of_the_bare_face": "2 O", "area_angstrom2": 108.8, "film_principal_strains": [0.0188, -0.0417], "angle_as_laid_between_film_shortest_in_plane_bond_and_face_shortest_repeat_degrees": 6.3, "k_mesh": [4, 2, 1], "electron_barrier_with_HSE06_edges_eV": 1.78, "ceramic_HSE06_gap_on_its_mesh_eV": 5.69, "barrier_range_over_the_middle_atoms_eV": 0.16, "barrier_definition": "The bulk's HSE06 conduction edge, lined up on the electrostatic potential at the slab's middle atoms, less the slab's r²SCAN+rVV10 Fermi level. The range is the span of those atoms' line-ups. That span is between single sites of a thin, relaxed slab, and isn't the mean's error. In 173 test designs the innermost atoms alone moved the mean by at most about 0.25 eV.", "bulk_HSE06_and_r2SCAN_edges_seconds_on_16_CPUs": 57, "crystals": ["CaWO₄ is indexed in I41/a, with a = 5.217 Å, c = 11.261 Å, as DFT relaxed it. It started from the Crystallography Open Database's entry 9009627, which PET-MAD relaxed first."], "structure_relaxed_by_PET_MAD": {"cell_angstrom": [[5.217, 5.217, 0.0], [-10.433, 10.433, 0.0], [0.0, 0.0, 30.417]], "elements": ["O", "O", "O", "O", "O", "O", "O", "O", "Ca", "Ca", "Ca", "Ca", "W", "W", "W", "W", "O", "O", "O", "O", "O", "O", "O", "O", "O", "O", "O", "O", "O", "O", "O", "O", "Ca", "Ca", "Ca", "Ca", "W", "W", "W", "W", "O", "O", "O", "O", "O", "O", "O", "O", "O", "O", "O", "O", "O", "O", "O", "O", "Ca", "Ca", "Ca", "Ca", "W", "W", "W", "W", "O", "O", "O", "O", "O", "O", "O", "O", "O", "O", "O", "O", "O", "O", "O", "O", "Ca", "Ca", "Ca", "Ca", "W", "W", "W", "W", "O", "O", "O", "O", "O", "O", "O", "O", "Pd", "Pd", "Pd", "Pd", "Pd", "Pd", "Pd", "Pd", "Pd", "Pd", "Pd", "Pd", "Pd", "Pd", "Pd", "Pd", "Pd", "Pd", "Pd", "Pd", "Pd", "Pd", "Pd", "Pd", "Pd", "Pd", "Pd", "Pd", "Pd", "Pd", "Pd", "Pd", "Pd", "Pd", "Pd", "Pd", "Pd", "Pd", "Pd", "Pd", "Pd", "Pd", "Pd", "Pd", "Pd", "Pd", "Pd", "Pd", "Pd", "Pd", "Pd", "Pd", "Pd", "Pd", "Pd", "Pd", "Pd", "Pd", "Pd", "Pd", "Pd", "Pd", "Pd", "Pd", "Pd", "Pd", "Pd", "Pd"], "positions_angstrom": [[-1.148, 6.101, 5.5], [-1.148, 11.318, 5.5], [-6.364, 11.318, 5.5], [4.069, 6.101, 5.5], [-4.063, 9.557, 5.501], [-9.28, 9.557, 5.501], [1.153, 4.341, 5.501], [-4.063, 4.341, 5.501], [-2.606, 7.829, 6.505], [-7.823, 7.829, 6.505], [2.61, 2.612, 6.505], [-2.606, 2.612, 6.505], [-5.214, 5.221, 6.503], [-5.214, 10.437, 6.503], [0.002, 0.004, 6.503], [0.002, 5.221, 6.503], [-0.913, 9.147, 7.402], [-6.129, 9.147, 7.402], [-6.129, 14.364, 7.402], [-0.913, 3.931, 7.402], [-4.301, 6.512, 7.402], [-4.301, 11.728, 7.402], [0.915, 1.295, 7.402], [0.915, 6.512, 7.402], [-1.743, 6.466, 8.287], [-1.743, 11.683, 8.287], [-6.96, 11.683, 8.287], [3.473, 6.466, 8.287], [-3.472, 9.191, 8.285], [-8.688, 9.191, 8.285], [1.745, 3.975, 8.285], [-3.472, 3.975, 8.285], [-5.215, 7.827, 9.237], [-5.215, 13.044, 9.237], [0.001, 2.611, 9.237], [0.001, 7.827, 9.237], [-2.607, 5.219, 9.245], [-2.607, 10.436, 9.245], [-7.823, 10.436, 9.245], [2.61, 5.219, 9.245], [-1.349, 9.62, 10.221], [-6.566, 9.62, 10.221], [3.867, 4.403, 10.221], [-1.349, 4.403, 10.221], [-3.867, 6.03, 10.221], [-3.867, 11.247, 10.221], [-9.084, 11.247, 10.221], [1.349, 6.03, 10.221], [-3.856, 8.637, 11.158], [-3.859, 13.857, 11.174], [1.36, 3.424, 11.165], [1.361, 8.638, 11.152], [-1.355, 7.01, 11.17], [-6.578, 7.011, 11.16], [-6.575, 12.226, 11.151], [-1.356, 1.791, 11.169], [-5.21, 5.219, 12.074], [-5.219, 10.427, 12.074], [-0.0, -0.004, 12.095], [0.009, 5.22, 12.091], [-2.605, 7.829, 12.134], [-7.823, 7.822, 12.138], [2.612, 2.606, 12.129], [-2.606, 2.614, 12.131], [-3.464, 6.588, 13.108], [-3.484, 11.804, 13.108], [-8.696, 11.809, 13.104], [1.757, 6.591, 13.113], [-1.726, 9.062, 13.102], [-6.955, 9.059, 13.11], [3.476, 3.84, 13.11], [-1.721, 3.839, 13.103], [-4.306, 9.119, 13.971], [-4.322, 14.329, 14.025], [0.873, 3.95, 13.995], [0.918, 9.146, 13.941], [-0.871, 6.531, 14.025], [-6.112, 6.522, 13.966], [-6.115, 11.707, 13.942], [-0.852, 1.267, 14.014], [-2.585, 5.208, 14.938], [-2.595, 10.42, 14.929], [-7.834, 10.439, 14.944], [2.623, 5.205, 14.947], [-5.21, 7.819, 14.836], [-5.212, 12.984, 14.84], [0.009, 2.615, 14.853], [0.03, 7.862, 14.845], [-4.052, 6.946, 15.866], [-4.076, 12.081, 15.865], [1.239, 1.843, 15.876], [1.237, 7.06, 15.876], [-1.103, 8.768, 15.872], [-6.369, 8.689, 15.87], [-6.414, 13.784, 15.879], [-1.203, 3.414, 15.878], [-3.177, 9.169, 18.1], [0.826, 11.924, 18.089], [-0.431, 9.462, 18.069], [-4.694, 11.332, 18.072], [-0.74, 14.091, 18.085], [-1.954, 11.614, 18.117], [-6.259, 13.489, 18.106], [-7.476, 11.007, 18.12], [-3.476, 13.785, 18.126], [-7.79, 15.608, 18.119], [-9.0, 13.138, 18.11], [-5.017, 15.919, 18.109], [-9.313, 17.731, 18.116], [-10.54, 15.293, 18.114], [-6.569, 18.064, 18.105], [-12.091, 17.424, 18.124], [-8.096, 20.205, 18.105], [-1.918, 10.03, 20.405], [-3.15, 7.578, 20.415], [0.827, 10.334, 20.36], [-3.446, 12.18, 20.418], [-4.686, 9.731, 20.358], [-0.681, 12.491, 20.392], [-4.989, 14.332, 20.4], [-6.201, 11.884, 20.385], [-2.219, 14.637, 20.412], [-6.521, 16.486, 20.393], [-7.758, 14.015, 20.4], [-3.756, 16.775, 20.42], [-8.066, 18.621, 20.407], [-9.289, 16.161, 20.408], [-10.509, 13.712, 20.41], [-10.815, 18.314, 20.402], [-12.052, 15.859, 20.408], [-0.633, 10.903, 22.67], [-1.861, 8.448, 22.67], [-3.088, 5.993, 22.67], [-2.168, 13.051, 22.67], [-3.395, 10.596, 22.67], [-4.622, 8.141, 22.67], [-3.702, 15.199, 22.67], [-4.929, 12.744, 22.67], [-6.157, 10.289, 22.67], [-5.236, 17.347, 22.67], [-6.463, 14.892, 22.67], [-7.691, 12.437, 22.67], [-6.77, 19.495, 22.67], [-7.998, 17.04, 22.67], [-9.225, 14.585, 22.67], [-9.532, 19.188, 22.67], [-10.759, 16.733, 22.67], [-3.293, 9.061, 24.917], [0.696, 11.823, 24.917], [-0.531, 9.368, 24.917], [-4.827, 11.209, 24.917], [-0.838, 13.971, 24.917], [-2.065, 11.516, 24.917], [-6.361, 13.357, 24.917], [-7.589, 10.903, 24.917], [-3.599, 13.664, 24.917], [-7.895, 15.505, 24.917], [-9.123, 13.051, 24.917], [-5.134, 15.812, 24.917], [-9.43, 17.653, 24.917], [-10.657, 15.198, 24.917], [-6.668, 17.96, 24.917], [-12.191, 17.346, 24.917], [-8.202, 20.108, 24.917]]}, "structure_relaxed_by_DFT": {"cell_angstrom": [[5.217, 5.217, 0.0], [-10.433, 10.433, 0.0], [0.0, 0.0, 30.417]], "elements": ["O", "O", "O", "O", "O", "O", "O", "O", "Ca", "Ca", "Ca", "Ca", "W", "W", "W", "W", "O", "O", "O", "O", "O", "O", "O", "O", "O", "O", "O", "O", "O", "O", "O", "O", "Ca", "Ca", "Ca", "Ca", "W", "W", "W", "W", "O", "O", "O", "O", "O", "O", "O", "O", "O", "O", "O", "O", "O", "O", "O", "O", "Ca", "Ca", "Ca", "Ca", "W", "W", "W", "W", "O", "O", "O", "O", "O", "O", "O", "O", "O", "O", "O", "O", "O", "O", "O", "O", "Ca", "Ca", "Ca", "Ca", "W", "W", "W", "W", "O", "O", "O", "O", "O", "O", "O", "O", "Pd", "Pd", "Pd", "Pd", "Pd", "Pd", "Pd", "Pd", "Pd", "Pd", "Pd", "Pd", "Pd", "Pd", "Pd", "Pd", "Pd", "Pd", "Pd", "Pd", "Pd", "Pd", "Pd", "Pd", "Pd", "Pd", "Pd", "Pd", "Pd", "Pd", "Pd", "Pd", "Pd", "Pd", "Pd", "Pd", "Pd", "Pd", "Pd", "Pd", "Pd", "Pd", "Pd", "Pd", "Pd", "Pd", "Pd", "Pd", "Pd", "Pd", "Pd", "Pd", "Pd", "Pd", "Pd", "Pd", "Pd", "Pd", "Pd", "Pd", "Pd", "Pd", "Pd", "Pd", "Pd", "Pd", "Pd", "Pd"], "positions_angstrom": [[-1.148, 6.101, 5.5], [-1.148, 11.318, 5.5], [-6.364, 11.318, 5.5], [4.069, 6.101, 5.5], [-4.063, 9.557, 5.501], [-9.28, 9.557, 5.501], [1.153, 4.341, 5.501], [-4.063, 4.341, 5.501], [-2.606, 7.829, 6.505], [-7.823, 7.829, 6.505], [2.61, 2.612, 6.505], [-2.606, 2.612, 6.505], [-5.214, 5.221, 6.503], [-5.214, 10.437, 6.503], [0.002, 0.004, 6.503], [0.002, 5.221, 6.503], [-0.913, 9.147, 7.402], [-6.129, 9.147, 7.402], [-6.129, 14.364, 7.402], [-0.913, 3.931, 7.402], [-4.301, 6.512, 7.402], [-4.301, 11.728, 7.402], [0.915, 1.295, 7.402], [0.915, 6.512, 7.402], [-1.743, 6.466, 8.287], [-1.743, 11.683, 8.287], [-6.96, 11.683, 8.287], [3.473, 6.466, 8.287], [-3.472, 9.191, 8.285], [-8.688, 9.191, 8.285], [1.745, 3.975, 8.285], [-3.472, 3.975, 8.285], [-5.215, 7.827, 9.237], [-5.215, 13.044, 9.237], [0.001, 2.611, 9.237], [0.001, 7.827, 9.237], [-2.607, 5.219, 9.245], [-2.607, 10.436, 9.245], [-7.823, 10.436, 9.245], [2.61, 5.219, 9.245], [-1.349, 9.62, 10.221], [-6.566, 9.62, 10.221], [3.867, 4.403, 10.221], [-1.349, 4.403, 10.221], [-3.867, 6.03, 10.221], [-3.867, 11.247, 10.221], [-9.084, 11.247, 10.221], [1.349, 6.03, 10.221], [-3.833, 8.647, 11.113], [-3.835, 13.862, 11.122], [1.386, 3.433, 11.111], [1.386, 8.65, 11.101], [-1.377, 7.003, 11.121], [-6.6, 7.002, 11.111], [-6.6, 12.215, 11.1], [-1.38, 1.784, 11.112], [-5.209, 5.222, 12.063], [-5.217, 10.427, 12.063], [0.002, -0.005, 12.078], [0.008, 5.224, 12.077], [-2.604, 7.83, 12.118], [-7.823, 7.822, 12.119], [2.612, 2.606, 12.108], [-2.605, 2.615, 12.108], [-3.492, 6.595, 13.074], [-3.511, 11.809, 13.074], [-8.731, 11.818, 13.067], [1.723, 6.601, 13.071], [-1.697, 9.056, 13.072], [-6.926, 9.053, 13.072], [3.512, 3.831, 13.068], [-1.688, 3.831, 13.066], [-4.271, 9.11, 13.888], [-4.284, 14.322, 13.924], [0.927, 3.933, 13.887], [0.958, 9.136, 13.85], [-0.907, 6.538, 13.93], [-6.147, 6.534, 13.883], [-6.156, 11.722, 13.851], [-0.9, 1.279, 13.907], [-2.576, 5.206, 14.926], [-2.596, 10.427, 14.922], [-7.835, 10.44, 14.929], [2.623, 5.211, 14.925], [-5.208, 7.819, 14.748], [-5.215, 12.993, 14.738], [0.018, 2.609, 14.736], [0.03, 7.861, 14.745], [-4.069, 6.927, 15.78], [-4.103, 12.081, 15.776], [1.2, 1.805, 15.781], [1.206, 7.035, 15.784], [-1.082, 8.774, 15.781], [-6.351, 8.703, 15.78], [-6.387, 13.822, 15.779], [-1.152, 3.432, 15.779], [-3.164, 9.212, 18.06], [0.828, 11.969, 18.022], [-0.417, 9.509, 18.008], [-4.688, 11.372, 18.013], [-0.722, 14.134, 18.012], [-1.949, 11.654, 18.074], [-6.247, 13.531, 18.036], [-7.464, 11.049, 18.07], [-3.461, 13.826, 18.082], [-7.782, 15.65, 18.062], [-8.988, 13.186, 18.054], [-5.012, 15.963, 18.058], [-9.302, 17.781, 18.044], [-10.538, 15.342, 18.062], [-6.561, 18.111, 18.052], [-12.088, 17.473, 18.079], [-8.089, 20.25, 18.059], [-1.921, 10.034, 20.341], [-3.159, 7.578, 20.344], [0.818, 10.341, 20.303], [-3.454, 12.182, 20.347], [-4.698, 9.736, 20.297], [-0.683, 12.502, 20.317], [-4.998, 14.336, 20.333], [-6.202, 11.895, 20.312], [-2.224, 14.644, 20.347], [-6.522, 16.493, 20.326], [-7.76, 14.025, 20.334], [-3.759, 16.785, 20.349], [-8.072, 18.626, 20.337], [-9.292, 16.171, 20.342], [-10.512, 13.716, 20.337], [-10.817, 18.322, 20.328], [-12.052, 15.864, 20.342], [-0.647, 10.882, 22.593], [-1.874, 8.427, 22.593], [-3.102, 5.972, 22.593], [-2.181, 13.03, 22.593], [-3.408, 10.575, 22.593], [-4.636, 8.12, 22.593], [-3.715, 15.178, 22.593], [-4.943, 12.723, 22.593], [-6.17, 10.268, 22.593], [-5.25, 17.326, 22.593], [-6.477, 14.871, 22.593], [-7.704, 12.416, 22.593], [-6.784, 19.474, 22.593], [-8.011, 17.019, 22.593], [-9.239, 14.564, 22.593], [-9.546, 19.167, 22.593], [-10.773, 16.712, 22.593], [-3.306, 9.04, 24.84], [0.683, 11.802, 24.84], [-0.544, 9.347, 24.84], [-4.84, 11.188, 24.84], [-0.851, 13.95, 24.84], [-2.079, 11.495, 24.84], [-6.375, 13.336, 24.84], [-7.602, 10.882, 24.84], [-3.613, 13.643, 24.84], [-7.909, 15.484, 24.84], [-9.136, 13.03, 24.84], [-5.147, 15.791, 24.84], [-9.443, 17.632, 24.84], [-10.671, 15.178, 24.84], [-6.682, 17.939, 24.84], [-12.205, 17.326, 24.84], [-8.216, 20.087, 24.84]]}, "run_times": ["search of a film's placings with PET-MAD (164 atoms): 138 s on 16 vCPUs (Intel Xeon).", "r²SCAN+rVV10 relaxation of a slab, 5 runs (68 to 164 atoms): 46 to 724 s each on 16 vCPUs (AMD EPYC, Intel Xeon).", "r²SCAN+rVV10 levels of a slab (164 atoms): 178 s on 16 vCPUs (AMD EPYC)."]}